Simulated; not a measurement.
{"formula": "Pt3ZnB", "space_group": "R-3m", "property": "electric field gradients and quadrupole couplings", "method": {"name": "r²SCAN", "program": "dft", "known_error": "These runs use's own PAW data, which differ from the ground state's."}, "notes": ["The gradients are for atoms at rest. Vzz is the tensor's principal value of largest size. A coupling is the size of eQVzz/h, for the isotope's tabulated quadrupole moment Q (Stone, IAEA, INDC(NDS)-0833, 2021).", "Spin–orbit coupling is left out, which can move the gradients at and beside Pt. In our tests it moved some heavy elements' by next to nothing, and Bi's in Bi₂Se₃ by over half.", "We haven't compared a gradient at Pt with measurement, so the known error doesn't cover it."], "caution": "Some of these results are doubtful; see the notes after them.", "structure": {"cell": {"a": 5.532, "c": 16.127}, "sites": [["Pt", "18h", 0.1659, 0.8341, 0.4226], ["Zn", "6c", 0, 0, 0.1089], ["B", "6c", 0, 0, 0.3324]], "relaxed_in": "r²SCAN", "starting_structure": "a calculated one from the Open Quantum Materials Database"}, "values": {"sites": {"Pt": {"Vzz_1e21_V_per_m2": -14.5, "asymmetry": 0.36, "Vzz_axis": "at right angles to c"}, "Zn": {"Vzz_1e21_V_per_m2": 4.77, "asymmetry": 0.0, "isotope": "67Zn", "quadrupole_coupling_size_MHz": 14.1, "highest_NQR_line_MHz": 4.22}, "B": {"Vzz_1e21_V_per_m2": -0.37, "asymmetry": 0.0, "isotope": "11B", "quadrupole_coupling_size_MHz": 0.365, "highest_NQR_line_MHz": 0.182}}}, "ground_state": {"method": "r²SCAN", "program": "dft", "energy_above_hull_meV_per_atom": 0, "magnetic_order": "none"}, "notes_on_the_results": {"notes": ["By Löwdin's projections in the DFT code, Pt's d orbitals hold 9.00 electrons, and dxy + dx²−y² − (dxz + dyz)/2 − dz² is +0.17, with z along the axis of Vzz. These counts move charge from anions to cations, so they compare only between sites with like neighbours, and to about 0.03 electron. A positive imbalance makes Vzz more positive, but uneven p orbitals, which aren't counted, often outweigh it.", "The gradient at Pt is what is left of large parts that cancel.", "At Zn and B, a coarser mesh of k-points may change the gradient by up to a quarter, or by 0.04 × 10²¹ V/m² where it is small."]}, "run_times": {"this_property": ["r²SCAN single point with electric field gradients (10 atoms, 2,700 k-points): 53 s on 4 vCPUs (Intel Xeon).", "r²SCAN single point with electric field gradients on a coarser k-mesh as a check (10 atoms, 1,600 k-points): 69 s on 4 vCPUs (Intel Xeon).", "r²SCAN single point (10 atoms, 675 k-points): 21 s on 4 vCPUs (AMD EPYC).", "Together these used 9.5 vCPU-minutes."]}}